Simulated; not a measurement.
{"material": "amorphous Ta₂O₅ on 3C-SiC", "family": "amorphous insulators on silicon, germanium and other cubic channels", "design": {"channel": "3C-SiC", "host": "Ta", "guest": null, "share": 0.4, "nitrogen": 0}, "what": "one periodic stack of amorphous Ta₂O₅ and 3C-SiC(001), with two interfaces", "formula": "Ta22C60O75Si70", "method": "A stack is periodic, with two abrupt interfaces on 3C-SiC(001), and has no native oxide, interlayer, hydrogen or fixed charge. Both of the channel's faces end in Si. The insulator has just enough extra anions to take the electrons of the faces' cut bonds. The insulator was melted and quenched between the faces by the learned potential PET-MAD, with every mass set to 25 u, under restraints that keep the channel whole, its back bonds free of anions, the anions apart and the film unpolarised. Then r²SCAN relaxed it for up to about eight steps at one k-point, with the channel's inner planes held, and lined up the two sides by the potentials at their atoms. The insulator's edges are medians over 6 cells of the glass alone, which PET-MAD quenched and r²SCAN relaxed. They are from PBE0 with 1/ε∞ of exact exchange, in one snapshot of PET-MAD's zero-point and 300 K vibrations. The channel's edges are HSE06's at r²SCAN's lattice, with the valence edge raised as spin–orbit coupling raises r²SCAN's. The code is our DFT code, but for the channel's lattice and spin–orbit shift and the glass's ε∞, which are VASP's.", "check_against_measurements": {"summary": "This method failed its check, against internal photoemission from one group on 12 channels and photoemission from seven groups on silicon. Between channels, a change in the insulator's conduction edge over the channel's valence edge was 0.68 eV off (root mean square), where 0.5 was allowed and predicting no change gives 0.70. A change of insulator was 0.69 eV off for electrons, against 0.64, and 0.87 for holes, against 0.92. Without silica, both were about twice as far off as predicting no change. Against internal photoemission, the conduction edges of insulators other than silica lay 0.5 eV too low on silicon, on average, and 0.5 eV too high on germanium. Barriers for holes were 0.7 eV too high on average, and Al₂O₃'s and HfO₂'s on silicon 0.9 to 2.3 eV too high. Nine of the alloy channels weren't compared, SiGe among them. The channel's gap, which the barrier for electrons subtracts, is unchecked, as are the density, the permittivity and the bonds.", "properties": {}}, "caveats": ["The potential feels no long-range field, and it sets where the ions near the interface end up, and so the interface's dipole. Melting eight pairs again in r²SCAN moved their mean barriers by up to 0.7 eV, and the standard errors leave that out.", "A stack has a gap if r²SCAN gives it over 0.3 eV at its one k-point. The others are averaged in, and the mean is unsound if they are the majority.", "By our own rule, a cell is partly crystallised if its cations' strongest Bragg peak is over half a perfect crystal's. Glassy ones have 0.15 to 0.4 of it, and some lie between.", "The hybrid's gaps of these glasses can miss those of real films by about 2 eV either way. Silica's is 9.9 eV against a measured 8.9 (Afanas'ev and Stesmans, 2000)."], "this_stack": {"electron_barrier_ev": 0.656, "hole_barrier_ev": 2.802, "r2scan_gap_at_one_k_point_ev": 1.859}, "mean_of_all_stacks": {"electron_barrier_ev": 1.154, "hole_barrier_ev": 2.304, "percent_with_a_gap": 100.0}, "partly_crystallised": false, "strongest_bragg_peak_of_the_cations": 0.397, "mean_atom_of_the_channel_faces": {"bonds_to_insulator_anions": 2.0, "bonds_to_insulator_cations": 0.0, "bonds_along_the_face": 0.0, "share_with_under_four_bonds": 0.0}, "largest_force_left_ev_angstrom": 0.06, "quench_ps": 13.8, "structure_from_learned_potential": {"lattice_angstrom": [[8.708, 4.354, 0.0], [-4.354, 8.708, 0.0], [0.0, 0.0, 33.124]], "sites_fractional": [["Si", 0.0453, 0.007, 0.3979], ["Si", 0.3235, 0.1097, 0.391], ["Si", 0.1942, 0.399, 0.3934], ["Si", 0.4795, 0.4923, 0.3915], ["Si", 0.4015, 0.801, 0.3899], ["Si", 0.6803, 0.892, 0.3992], ["Si", 0.6083, 0.2022, 0.3936], ["Si", 0.9014, 0.3003, 0.3951], ["Si", 0.7612, 0.5944, 0.402], ["Si", 0.1248, 0.7092, 0.3959], ["C", 0.254, 0.2544, 0.3601], ["C", 0.3567, 0.9541, 0.3591], ["C", 0.4461, 0.647, 0.3592], ["C", 0.548, 0.3469, 0.3604], ["C", 0.6546, 0.0466, 0.3635], ["C", 0.7449, 0.7475, 0.3652], ["C", 0.8453, 0.4546, 0.3655], ["C", 0.9569, 0.1466, 0.3647], ["C", 0.0598, 0.8533, 0.3627], ["C", 0.1486, 0.5529, 0.3624], ["Si", 0.102, 0.2001, 0.3289], ["Si", 0.2034, 0.902, 0.3278], ["Si", 0.2966, 0.5991, 0.3277], ["Si", 0.401, 0.3004, 0.3273], ["Si", 0.5064, 0.0011, 0.328], ["Si", 0.6004, 0.6989, 0.3288], ["Si", 0.6999, 0.4013, 0.3294], ["Si", 0.8049, 0.0965, 0.3305], ["Si", 0.9006, 0.8002, 0.3316], ["Si", 0.9959, 0.5038, 0.3306], ["C", 0.15, 0.05, 0.2958], ["C", 0.45, 0.15, 0.2958], ["C", 0.35, 0.45, 0.2958], ["C", 0.65, 0.55, 0.2958], ["C", 0.55, 0.85, 0.2958], ["C", 0.85, 0.95, 0.2958], ["C", 0.75, 0.25, 0.2958], ["C", 0.05, 0.35, 0.2958], ["C", 0.95, 0.65, 0.2958], ["C", 0.25, 0.75, 0.2958], ["Si", 0.0, 0.0, 0.2629], ["Si", 0.3, 0.1, 0.2629], ["Si", 0.2, 0.4, 0.2629], ["Si", 0.5, 0.5, 0.2629], ["Si", 0.4, 0.8, 0.2629], ["Si", 0.7, 0.9, 0.2629], ["Si", 0.6, 0.2, 0.2629], ["Si", 0.9, 0.3, 0.2629], ["Si", 0.8, 0.6, 0.2629], ["Si", 0.1, 0.7, 0.2629], ["C", 0.25, 0.25, 0.23], ["C", 0.35, 0.95, 0.23], ["C", 0.45, 0.65, 0.23], ["C", 0.55, 0.35, 0.23], ["C", 0.65, 0.05, 0.23], ["C", 0.75, 0.75, 0.23], ["C", 0.85, 0.45, 0.23], ["C", 0.95, 0.15, 0.23], ["C", 0.05, 0.85, 0.23], ["C", 0.15, 0.55, 0.23], ["Si", 0.1, 0.2, 0.1972], ["Si", 0.2, 0.9, 0.1972], ["Si", 0.3, 0.6, 0.1972], ["Si", 0.4, 0.3, 0.1972], ["Si", 0.5, 1.0, 0.1972], ["Si", 0.6, 0.7, 0.1972], ["Si", 0.7, 0.4, 0.1972], ["Si", 0.8, 0.1, 0.1972], ["Si", 0.9, 0.8, 0.1972], ["Si", 1.0, 0.5, 0.1972], ["C", 0.15, 0.05, 0.1643], ["C", 0.45, 0.15, 0.1643], ["C", 0.35, 0.45, 0.1643], ["C", 0.65, 0.55, 0.1643], ["C", 0.55, 0.85, 0.1643], ["C", 0.85, 0.95, 0.1643], ["C", 0.75, 0.25, 0.1643], ["C", 0.05, 0.35, 0.1643], ["C", 0.95, 0.65, 0.1643], ["C", 0.25, 0.75, 0.1643], ["Si", 0.0, 0.0, 0.1314], ["Si", 0.3, 0.1, 0.1314], ["Si", 0.2, 0.4, 0.1314], ["Si", 0.5, 0.5, 0.1314], ["Si", 0.4, 0.8, 0.1314], ["Si", 0.7, 0.9, 0.1314], ["Si", 0.6, 0.2, 0.1314], ["Si", 0.9, 0.3, 0.1314], ["Si", 0.8, 0.6, 0.1314], ["Si", 0.1, 0.7, 0.1314], ["C", 0.25, 0.25, 0.0986], ["C", 0.35, 0.95, 0.0986], ["C", 0.45, 0.65, 0.0986], ["C", 0.55, 0.35, 0.0986], ["C", 0.65, 0.05, 0.0986], ["C", 0.75, 0.75, 0.0986], ["C", 0.85, 0.45, 0.0986], ["C", 0.95, 0.15, 0.0986], ["C", 0.05, 0.85, 0.0986], ["C", 0.15, 0.55, 0.0986], ["Si", 0.1024, 0.1971, 0.0675], ["Si", 0.1997, 0.8969, 0.0666], ["Si", 0.2957, 0.598, 0.0644], ["Si", 0.398, 0.3003, 0.0663], ["Si", 0.5024, 0.9987, 0.0663], ["Si", 0.6029, 0.7018, 0.065], ["Si", 0.6998, 0.4015, 0.0671], ["Si", 0.798, 0.1012, 0.0671], ["Si", 0.8966, 0.8003, 0.0642], ["Si", 0.003, 0.5006, 0.0642], ["C", 0.1514, 0.0475, 0.0354], ["C", 0.451, 0.1495, 0.0356], ["C", 0.344, 0.4463, 0.0307], ["C", 0.6496, 0.5484, 0.0336], ["C", 0.5554, 0.8522, 0.0309], ["C", 0.8444, 0.956, 0.0331], ["C", 0.7491, 0.2518, 0.0356], ["C", 0.0563, 0.3426, 0.0344], ["C", 0.9479, 0.6518, 0.0284], ["C", 0.2462, 0.7498, 0.0319], ["Si", 0.9973, 0.0112, 0.0039], ["Si", 0.3075, 0.0819, 0.0043], ["Si", 0.2041, 0.3606, 0.998], ["Si", 0.4981, 0.5029, 0.0014], ["Si", 0.4013, 0.7957, 0.0014], ["Si", 0.6946, 0.9346, 0.997], ["Si", 0.5946, 0.2162, 0.004], ["Si", 0.9046, 0.2889, 0.005], ["Si", 0.7985, 0.5712, 0.9984], ["Si", 0.0939, 0.7284, 0.9956], ["O", 0.6629, 0.4509, 0.8074], ["O", 0.5045, 0.6365, 0.5407], ["O", 0.1483, 0.1639, 0.6028], ["Ta", 0.5668, 0.8486, 0.7536], ["O", 0.1352, 0.444, 0.8709], ["O", 0.4221, 0.3758, 0.6306], ["Ta", 0.4211, 0.1331, 0.5451], ["O", 0.2387, 0.0994, 0.5255], ["O", 0.5299, 0.8448, 0.4176], ["O", 0.7425, 0.8714, 0.9546], ["O", 0.6649, 0.158, 0.807], ["O", 0.1618, 0.2767, 0.7457], ["O", 0.9326, 0.6696, 0.8984], ["O", 0.4463, 0.1948, 0.8554], ["O", 0.7887, 0.8979, 0.8749], ["Ta", 0.0989, 0.6906, 0.5645], ["Ta", 0.2882, 0.0773, 0.8536], ["O", 0.9092, 0.0954, 0.6577], ["O", 0.634, 0.4324, 0.5749], ["O", 0.4894, 0.9486, 0.5299], ["O", 0.2706, 0.7575, 0.4165], ["Ta", 0.9127, 0.7996, 0.4678], ["Ta", 0.7796, 0.014, 0.829], ["O", 0.6697, 0.8085, 0.5923], ["O", 0.3534, 0.942, 0.9789], ["O", 0.5971, 0.2016, 0.6922], ["O", 0.8588, 0.1935, 0.729], ["O", 0.0503, 0.3493, 0.4177], ["O", 0.9506, 0.1513, 0.9794], ["Ta", 0.9472, 0.5475, 0.6317], ["Ta", 0.7272, 0.2669, 0.5733], ["O", 0.4261, 0.4615, 0.8377], ["O", 0.4202, 0.0938, 0.5999], ["Ta", 0.4389, 0.5008, 0.5793], ["O", 0.1171, 0.8816, 0.5785], ["Ta", 0.5533, 0.5921, 0.8271], ["O", 0.9119, 0.3891, 0.9055], ["O", 0.8427, 0.1571, 0.8668], ["Ta", 0.9959, 0.23, 0.6269], ["O", 0.1899, 0.0707, 0.417], ["Ta", 0.4673, 0.2044, 0.6465], ["O", 0.4887, 0.6917, 0.7829], ["Ta", 0.0697, 0.0435, 0.5508], ["O", 0.0932, 0.6604, 0.6314], ["O", 0.6608, 0.8743, 0.8048], ["O", 0.4492, 0.6492, 0.9787], ["Ta", 0.7637, 0.7456, 0.91], ["O", 0.0487, 0.7168, 0.5123], ["O", 0.8816, 0.3743, 0.6016], ["Ta", 0.608, 0.7984, 0.5399], ["O", 0.1306, 0.1482, 0.8825], ["O", 0.3367, 0.9104, 0.8664], ["Ta", 0.6306, 0.7426, 0.6486], ["O", 0.5489, 0.3574, 0.979], ["O", 0.4955, 0.633, 0.6249], ["O", 0.7379, 0.6223, 0.956], ["O", 0.724, 0.9547, 0.7335], ["O", 0.6257, 0.6633, 0.8761], ["O", 0.4629, 0.1552, 0.4174], ["O", 0.9881, 0.2896, 0.8086], ["Ta", 0.2873, 0.1263, 0.7402], ["O", 0.6178, 0.1822, 0.5341], ["O", 0.655, 0.94, 0.658], ["O", 0.9371, 0.0173, 0.7983], ["O", 0.9289, 0.6049, 0.5763], ["O", 0.256, 0.5734, 0.5694], ["O", 0.6116, 0.5327, 0.4181], ["O", 0.2664, 0.2166, 0.9787], ["O", 0.3953, 0.3294, 0.5514], ["O", 0.4291, 0.2586, 0.7668], ["O", 0.1199, 0.0291, 0.7342], ["O", 0.7639, 0.9109, 0.44], ["O", 0.3389, 0.4461, 0.4171], ["O", 0.4278, 0.9719, 0.7483], ["Ta", 0.9947, 0.2741, 0.8651], ["O", 0.003, 0.9459, 0.4407], ["O", 0.7924, 0.6354, 0.6559], ["O", 0.8625, 0.4267, 0.9814], ["O", 0.7658, 0.7842, 0.512], ["O", 0.9076, 0.1516, 0.5723], ["Ta", 0.7433, 0.0772, 0.6907], ["Ta", 0.0066, 0.1669, 0.7623], ["O", 0.7529, 0.2504, 0.4179], ["O", 0.2392, 0.0862, 0.8], ["O", 0.1321, 0.6581, 0.9538], ["Ta", 0.5281, 0.2925, 0.8119], ["O", 0.804, 0.6452, 0.4466], ["O", 0.0411, 0.8783, 0.9781], ["O", 0.0353, 0.6839, 0.4349], ["O", 0.3326, 0.1475, 0.6835], ["Ta", 0.0549, 0.5195, 0.9153], ["O", 0.9649, 0.9682, 0.5131], ["O", 0.5745, 0.7401, 0.7045], ["O", 0.6595, 0.1927, 0.6195], ["O", 0.0345, 0.3888, 0.659], ["O", 0.1407, 0.4109, 0.9562], ["O", 0.638, 0.0818, 0.9785]]}, "structure_after_r2scan": {"lattice_angstrom": [[8.708, 4.354, 0.0], [-4.354, 8.708, 0.0], [0.0, 0.0, 33.124]], "sites_fractional": [["Si", 0.0442, 0.0065, 0.3978], ["Si", 0.3226, 0.1092, 0.3903], ["Si", 0.1945, 0.399, 0.3925], ["Si", 0.4798, 0.4923, 0.3907], ["Si", 0.4013, 0.8006, 0.3894], ["Si", 0.6792, 0.8929, 0.3964], ["Si", 0.6073, 0.2019, 0.3926], ["Si", 0.9009, 0.3002, 0.3942], ["Si", 0.7602, 0.5946, 0.3999], ["Si", 0.1239, 0.7088, 0.3954], ["C", 0.2538, 0.2541, 0.3597], ["C", 0.3559, 0.9535, 0.3589], ["C", 0.4461, 0.6472, 0.359], ["C", 0.5476, 0.3469, 0.3599], ["C", 0.6531, 0.0473, 0.3624], ["C", 0.7445, 0.7473, 0.364], ["C", 0.8452, 0.4551, 0.3649], ["C", 0.9561, 0.1457, 0.3646], ["C", 0.0582, 0.8532, 0.3627], ["C", 0.1483, 0.5531, 0.3621], ["Si", 0.1018, 0.1995, 0.3289], ["Si", 0.2026, 0.9018, 0.3279], ["Si", 0.2967, 0.5994, 0.3276], ["Si", 0.4007, 0.3004, 0.3271], ["Si", 0.505, 0.001, 0.3276], ["Si", 0.5996, 0.6986, 0.3283], ["Si", 0.6995, 0.4013, 0.3291], ["Si", 0.8044, 0.0967, 0.3302], ["Si", 0.9005, 0.8001, 0.3311], ["Si", 0.9962, 0.5036, 0.3302], ["C", 0.15, 0.05, 0.2958], ["C", 0.45, 0.15, 0.2958], ["C", 0.35, 0.45, 0.2958], ["C", 0.65, 0.55, 0.2958], ["C", 0.55, 0.85, 0.2958], ["C", 0.85, 0.95, 0.2958], ["C", 0.75, 0.25, 0.2958], ["C", 0.05, 0.35, 0.2958], ["C", 0.95, 0.65, 0.2958], ["C", 0.25, 0.75, 0.2958], ["Si", 0.0, 0.0, 0.2629], ["Si", 0.3, 0.1, 0.2629], ["Si", 0.2, 0.4, 0.2629], ["Si", 0.5, 0.5, 0.2629], ["Si", 0.4, 0.8, 0.2629], ["Si", 0.7, 0.9, 0.2629], ["Si", 0.6, 0.2, 0.2629], ["Si", 0.9, 0.3, 0.2629], ["Si", 0.8, 0.6, 0.2629], ["Si", 0.1, 0.7, 0.2629], ["C", 0.25, 0.25, 0.23], ["C", 0.35, 0.95, 0.23], ["C", 0.45, 0.65, 0.23], ["C", 0.55, 0.35, 0.23], ["C", 0.65, 0.05, 0.23], ["C", 0.75, 0.75, 0.23], ["C", 0.85, 0.45, 0.23], ["C", 0.95, 0.15, 0.23], ["C", 0.05, 0.85, 0.23], ["C", 0.15, 0.55, 0.23], ["Si", 0.1, 0.2, 0.1972], ["Si", 0.2, 0.9, 0.1972], ["Si", 0.3, 0.6, 0.1972], ["Si", 0.4, 0.3, 0.1972], ["Si", 0.5, 1.0, 0.1972], ["Si", 0.6, 0.7, 0.1972], ["Si", 0.7, 0.4, 0.1972], ["Si", 0.8, 0.1, 0.1972], ["Si", 0.9, 0.8, 0.1972], ["Si", 1.0, 0.5, 0.1972], ["C", 0.15, 0.05, 0.1643], ["C", 0.45, 0.15, 0.1643], ["C", 0.35, 0.45, 0.1643], ["C", 0.65, 0.55, 0.1643], ["C", 0.55, 0.85, 0.1643], ["C", 0.85, 0.95, 0.1643], ["C", 0.75, 0.25, 0.1643], ["C", 0.05, 0.35, 0.1643], ["C", 0.95, 0.65, 0.1643], ["C", 0.25, 0.75, 0.1643], ["Si", 0.0, 0.0, 0.1314], ["Si", 0.3, 0.1, 0.1314], ["Si", 0.2, 0.4, 0.1314], ["Si", 0.5, 0.5, 0.1314], ["Si", 0.4, 0.8, 0.1314], ["Si", 0.7, 0.9, 0.1314], ["Si", 0.6, 0.2, 0.1314], ["Si", 0.9, 0.3, 0.1314], ["Si", 0.8, 0.6, 0.1314], ["Si", 0.1, 0.7, 0.1314], ["C", 0.25, 0.25, 0.0986], ["C", 0.35, 0.95, 0.0986], ["C", 0.45, 0.65, 0.0986], ["C", 0.55, 0.35, 0.0986], ["C", 0.65, 0.05, 0.0986], ["C", 0.75, 0.75, 0.0986], ["C", 0.85, 0.45, 0.0986], ["C", 0.95, 0.15, 0.0986], ["C", 0.05, 0.85, 0.0986], ["C", 0.15, 0.55, 0.0986], ["Si", 0.1027, 0.1973, 0.0673], ["Si", 0.1992, 0.897, 0.0662], ["Si", 0.2956, 0.598, 0.0642], ["Si", 0.3982, 0.2996, 0.0661], ["Si", 0.5026, 0.999, 0.0661], ["Si", 0.6027, 0.7018, 0.0649], ["Si", 0.6999, 0.4014, 0.0669], ["Si", 0.7977, 0.1018, 0.0666], ["Si", 0.8962, 0.8016, 0.0643], ["Si", 0.0028, 0.5004, 0.0644], ["C", 0.1513, 0.0478, 0.0349], ["C", 0.4515, 0.1492, 0.0351], ["C", 0.3442, 0.446, 0.0303], ["C", 0.6493, 0.5479, 0.0332], ["C", 0.5549, 0.852, 0.0305], ["C", 0.8437, 0.9563, 0.0322], ["C", 0.7496, 0.2536, 0.0345], ["C", 0.0568, 0.343, 0.034], ["C", 0.9462, 0.6532, 0.0288], ["C", 0.2448, 0.749, 0.0311], ["Si", 0.9974, 0.0121, 0.0034], ["Si", 0.3077, 0.0816, 0.0039], ["Si", 0.2057, 0.3594, 0.9978], ["Si", 0.4978, 0.5024, 0.0011], ["Si", 0.4006, 0.7956, 0.0011], ["Si", 0.6929, 0.9346, 0.9963], ["Si", 0.5947, 0.2162, 0.0033], ["Si", 0.9058, 0.2903, 0.0043], ["Si", 0.7987, 0.5728, 0.9991], ["Si", 0.0894, 0.7286, 0.9959], ["O", 0.6475, 0.4502, 0.8069], ["O", 0.4897, 0.6602, 0.5361], ["O", 0.1302, 0.1801, 0.6012], ["Ta", 0.547, 0.8527, 0.7525], ["O", 0.1113, 0.4381, 0.8725], ["O", 0.4141, 0.3923, 0.6269], ["Ta", 0.41, 0.1584, 0.5401], ["O", 0.2281, 0.1283, 0.5202], ["O", 0.5316, 0.8446, 0.4165], ["O", 0.7333, 0.8703, 0.9526], ["O", 0.646, 0.1531, 0.8071], ["O", 0.1494, 0.2816, 0.7424], ["O", 0.9172, 0.6593, 0.8965], ["O", 0.4219, 0.1953, 0.8529], ["O", 0.7819, 0.888, 0.8719], ["Ta", 0.0903, 0.7108, 0.5645], ["Ta", 0.2688, 0.0734, 0.8504], ["O", 0.8969, 0.1183, 0.6565], ["O", 0.626, 0.4622, 0.5694], ["O", 0.4794, 0.9756, 0.5253], ["O", 0.2701, 0.7567, 0.4159], ["Ta", 0.9062, 0.8017, 0.4654], ["Ta", 0.7674, 0.0089, 0.8282], ["O", 0.6518, 0.8325, 0.5891], ["O", 0.3532, 0.9415, 0.9782], ["O", 0.5957, 0.2235, 0.6865], ["O", 0.8543, 0.1952, 0.7305], ["O", 0.0497, 0.35, 0.4165], ["O", 0.9513, 0.1525, 0.9785], ["Ta", 0.9344, 0.5659, 0.6297], ["Ta", 0.7161, 0.2929, 0.5695], ["O", 0.4095, 0.4646, 0.835], ["O", 0.3983, 0.1177, 0.5947], ["Ta", 0.4334, 0.524, 0.5754], ["O", 0.1153, 0.907, 0.5723], ["Ta", 0.5385, 0.5941, 0.8255], ["O", 0.894, 0.3722, 0.9069], ["O", 0.8268, 0.1527, 0.8646], ["Ta", 0.9814, 0.2543, 0.626], ["O", 0.189, 0.0712, 0.4162], ["Ta", 0.4585, 0.2206, 0.6419], ["O", 0.4795, 0.6847, 0.7783], ["Ta", 0.0639, 0.0731, 0.5478], ["O", 0.0585, 0.7087, 0.6261], ["O", 0.6455, 0.8703, 0.8029], ["O", 0.4487, 0.6491, 0.978], ["Ta", 0.7515, 0.7395, 0.9097], ["O", 0.0263, 0.7363, 0.513], ["O", 0.8311, 0.3881, 0.6151], ["Ta", 0.5935, 0.8221, 0.5362], ["O", 0.1141, 0.1361, 0.8818], ["O", 0.3241, 0.9042, 0.8567], ["Ta", 0.6169, 0.7634, 0.6456], ["O", 0.5489, 0.3577, 0.9782], ["O", 0.482, 0.6531, 0.6215], ["O", 0.7361, 0.6204, 0.9561], ["O", 0.6975, 0.969, 0.7327], ["O", 0.6114, 0.6609, 0.8753], ["O", 0.4624, 0.1551, 0.4164], ["O", 0.9784, 0.2898, 0.809], ["Ta", 0.2767, 0.133, 0.7363], ["O", 0.6043, 0.2137, 0.5298], ["O", 0.6516, 0.96, 0.6558], ["O", 0.9222, 0.0117, 0.796], ["O", 0.9425, 0.576, 0.573], ["O", 0.2499, 0.6039, 0.5669], ["O", 0.6127, 0.5317, 0.4169], ["O", 0.2674, 0.2156, 0.978], ["O", 0.3833, 0.3563, 0.5477], ["O", 0.4189, 0.2583, 0.7647], ["O", 0.1131, 0.0317, 0.7312], ["O", 0.7697, 0.9177, 0.4356], ["O", 0.3392, 0.4457, 0.416], ["O", 0.4046, 0.9741, 0.7485], ["Ta", 0.982, 0.2682, 0.8661], ["O", 0.0079, 0.9454, 0.4417], ["O", 0.7758, 0.6568, 0.652], ["O", 0.8718, 0.4323, 0.9801], ["O", 0.7504, 0.8023, 0.5086], ["O", 0.9055, 0.2057, 0.5683], ["Ta", 0.7339, 0.0933, 0.6911], ["Ta", 0.0034, 0.1666, 0.7639], ["O", 0.7522, 0.2505, 0.4166], ["O", 0.2086, 0.1008, 0.7978], ["O", 0.112, 0.6535, 0.9534], ["Ta", 0.5133, 0.2915, 0.811], ["O", 0.8007, 0.6492, 0.4448], ["O", 0.041, 0.8791, 0.9773], ["O", 0.0327, 0.6838, 0.4344], ["O", 0.3293, 0.1572, 0.6807], ["Ta", 0.0331, 0.5088, 0.9187], ["O", 0.9468, 0.0038, 0.513], ["O", 0.5564, 0.7595, 0.7007], ["O", 0.6374, 0.2021, 0.6113], ["O", 0.0471, 0.4201, 0.6519], ["O", 0.1441, 0.4075, 0.955], ["O", 0.638, 0.0824, 0.9774]]}, "definitions": "The barrier for holes is the channel's valence edge less the insulator's, and that for electrons is the insulator's conduction edge less the channel's. By our own rule, the glass's valence edge passes over one filled level for every 20 anions, which in oxides usually puts it 0.2 to 0.7 eV under the highest, and with nitrogen can put it further. Its conduction edge passes over up to as many empty levels that are spread over fewer than ten atoms.", "run_times": ["r²SCAN and HSE06 on the channel's crystal in our DFT code (8 atoms): 9 s on 16 vCPUs (AMD EPYC).", "melt, quench and vibrations of the glass with PET-MAD, 6 runs (98 atoms): 900 to 1,981 s each on 4 vCPUs (AMD EPYC, Intel Xeon).", "r²SCAN relaxation of the glass in our DFT code, 6 runs (98 atoms): 135 to 507 s each on 16 vCPUs (AMD EPYC, Intel Xeon).", "levels of the glass in our DFT code, once with HSE06 and twice with dielectric-dependent PBE0, 6 runs (98 atoms): 205 to 414 s each on 16 vCPUs (AMD EPYC).", "melt and quench of the insulator on the channel with PET-MAD, 10 runs (227 atoms): 835 to 3,066 s each on 16 vCPUs (AMD EPYC, Intel Xeon).", "r²SCAN relaxation of the stack in our DFT code, 10 runs (227 atoms): 102 to 287 s each on 16 vCPUs (Intel Xeon)."]}